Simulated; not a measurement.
{"formula": "Cd3BeO4", "space_group": "Pmn2_1", "property": "lattice thermal conductivity", "of": {"temperature_K": 600}, "method": {"name": "the phonons' Boltzmann equation with three-phonon, four-phonon and isotope scattering, and wave-like tunnelling between branches, on forces from r²SCAN", "program": "The DFT code, phono3py 4.13 and FourPhonon 1.3, with our own scripts for the force constants", "known_error": "In our test of r²SCAN near 300 K on 7 crystals with such strongly damped phonons, it was typically a factor of 1.4 from the measured value, and mostly too low."}, "notes": ["The crystal is taken as perfectly ordered, and any mixing of its elements on one kind of site, as in a solid solution, would usually lower the conductivity, and greatly if their masses differ widely.", "The conductivity is a mean over directions, for the perfect lattice as it is at 0 K, whether or not that survives to this temperature.", "The force constants were fitted to the forces in 86 randomly displaced supercells, with Born charges found by perturbation theory with r²SCAN.", "The strongest bonds set the cubic forces' share, which says little of a loosely held atom.", "The carriers' medians are weighted by the heat that each mode carries, and that of the free path needn't be the product of the other two. These medians follow whichever modes still carry the heat, so more scattering can raise them.", "Branches are counted from the lowest at each wavevector.", "The phonons' mesh has 441 wavevectors, and a listed mode's share of the heat is that of all its equivalent wavevectors together. The modes nearest Γ also stand for the longer waves that the mesh misses, so their shares, and those of the lowest frequencies, depend on the mesh. The four-phonon rates are sampled at random, so the lifetime and share of a mode that is scattered mostly that way can be far off.", "Tunnelling between branches is in the conductivity, and is left out of the shares of the heat and of the medians.", "The grains' walls are taken to scatter every phonon. The values by axis within one grain have the bulk crystal's tunnelling.", "An element's sites are numbered in the order in which the structure lists them.", "Wavevectors q are in the reciprocal axes of the conventional cell.", "The remaining notes are on the crystal's structure and ground state.", "The gap of an oxide of Zn, Cd, In or tetravalent Sn in r²SCAN is often half the real one."], "caution": "Some of these results are doubtful; see the notes after them.", "values": {"conductivity_W_per_m_K": 2.3, "conductivity_by_axis_W_per_m_K": {"a": 2.4, "b": 1.9, "c": 2.8}, "isotopically_pure_conductivity_W_per_m_K": 2.4, "conductivity_in_100_nm_grains_W_per_m_K": 1.9, "conductivity_by_axis_within_one_100_nm_grain_W_per_m_K": {"a": 1.9, "b": 1.5, "c": 2.3}, "frequency_below_which_heat_is_carried_in_100_nm_grains_cm-1": {"50%": 53, "90%": 131}, "percent_of_heat_by_the_lowest_three_branches_in_100_nm_grains": 54, "lattice_thermal_diffusivity_mm2_per_s": 0.8, "isochoric_heat_capacity_MJ_per_m3_K": 2.93, "heat_carriers": {"median_free_path_nm": 13, "median_speed_km_per_s": 1.9, "median_lifetime_ps": 6.1, "percent_of_heat_capacity_that_carries_half_the_heat": 0.89}, "frequency_below_which_heat_is_carried_cm-1": {"50%": 48, "90%": 114}, "percent_of_heat_by_frequency_cm-1": {"0 to 20": 12, "20 to 40": 28, "40 to 60": 25, "60 to 80": 13, "80 to 100": 8, "100 to 120": 4, "120 to 140": 2, "140 to 160": 2, "160 to 180": 1, "over 180": 4}, "percent_of_heat_by_branch": {"1": 18, "2": 25, "3": 18, "4": 8, "5": 3, "6": 3, "7 to 48": 25}, "modes_that_carry_the_most_heat": [{"branch": 3, "at": "q = (1/7, 0, 0)", "equivalent_wavevectors": 2, "frequency_cm-1": 35, "speed_km_per_s": 4.7, "lifetime_ps": 19, "percent_of_heat": 3.4}, {"branch": 3, "at": "q = (0, 1/7, 0)", "equivalent_wavevectors": 2, "frequency_cm-1": 42, "speed_km_per_s": 4.8, "lifetime_ps": 14, "percent_of_heat": 3.0}, {"branch": 3, "at": "q = (0, 0, 1/9)", "equivalent_wavevectors": 2, "frequency_cm-1": 40, "speed_km_per_s": 5.6, "lifetime_ps": 12, "percent_of_heat": 3.0}, {"branch": 3, "at": "q = (1/7, 0, 1/9)", "equivalent_wavevectors": 4, "frequency_cm-1": 50, "speed_km_per_s": 4.7, "lifetime_ps": 9.4, "percent_of_heat": 2.9}, {"branch": 2, "at": "q = (1/7, 0, 0)", "equivalent_wavevectors": 2, "frequency_cm-1": 18, "speed_km_per_s": 2.4, "lifetime_ps": 60, "percent_of_heat": 2.9}, {"branch": 4, "at": "q = (0, 1/7, 1/9)", "equivalent_wavevectors": 4, "frequency_cm-1": 53, "speed_km_per_s": 4.6, "lifetime_ps": 8.8, "percent_of_heat": 2.8}, {"branch": 2, "at": "q = (1/7, 0, 1/9)", "equivalent_wavevectors": 4, "frequency_cm-1": 24, "speed_km_per_s": 2.9, "lifetime_ps": 23, "percent_of_heat": 2.6}, {"branch": 2, "at": "q = (0, 1/7, 1/9)", "equivalent_wavevectors": 4, "frequency_cm-1": 26, "speed_km_per_s": 3.0, "lifetime_ps": 16, "percent_of_heat": 2.2}], "heat_capacity_weighted_anharmonic_linewidth_percent_of_frequency": 4.7, "cubic_forces_at_classical_thermal_displacements_percent_of_harmonic": 30, "four_phonon_percent_of_heat_carrying_phonons_scattering": 21, "tunnelling_percent_of_conductivity": 16}, "structure": {"cell": {"a": 6.666, "b": 5.839, "c": 5.415}, "sites": [["Cd", "2a", 0, 0.1474, 0], ["Cd", "4b", 0.2449, 0.3259, 0.4961], ["Be", "2a", 0, 0.8228, 0.4931], ["O", "2a", 0, 0.0914, 0.5959], ["O", "2a", 0, 0.818, 0.1909], ["O", "4b", 0.2081, 0.6884, 0.5922]], "relaxed_in": "r²SCAN", "starting_structure": "a calculated one from the Alexandria database"}, "ground_state": {"method": "r²SCAN", "program": "dft", "energy_above_hull_meV_per_atom": 107, "magnetic_order": "none"}, "notes_on_the_results": {"notes": ["The conductivity would be 25% higher without four-phonon scattering, and 1% lower in the relaxation-time approximation.", "Our own correction for the longest sound waves, which phono3py's mesh samples poorly, gives 13% of the conductivity.", "Tunnelling isn't calculated again for the mean values without four-phonon scattering, with one isotope of each element and in grains, but is held at 0.38 W/(m K).", "By the fitted force constants, the lowest optical mode at Γ is 51 cm⁻¹, moving the atoms mostly along a, with 91% of its kinetic energy on Cd (90% on Cd2); and the lowest mode of the waves that double the cell, at q = (0, 1/2, 0), is 31 cm⁻¹, with 89% of its kinetic energy on Cd (51% on Cd2 and 38% on Cd1) and 11% on O. Under 40 cm⁻¹ the fit can be off by tens of cm⁻¹, and can hide a weak instability.", "At 600 K its phonons are strongly damped. Heat then also shifts their frequencies, which is left out, and can change the value by a third or more.", "A separate calculation of its harmonic spectrum, by frozen waves, found no imaginary mode at its own wavevectors."]}, "run_times": {"this_property": ["Drawing of randomly displaced supercells: 2 s on 4 vCPUs (AMD EPYC).", "r²SCAN single point, 80 runs: from 9 s (80 atoms, 4 k-points) to 50 s (80 atoms, 2×2×2 k-mesh) on 16 vCPUs, summing to 27 min.", "r²SCAN single point, 10 runs (48 atoms): from 29 s (2×2×2 k-mesh) to 36 s (9 k-points) on 4 vCPUs (AMD EPYC), summing to 5.6 min.", "r²SCAN DFPT permittivity and Born charges with their ground state (16 atoms, 120 k-points, 448-point k-mesh for the density and further k-points of its own for the field's response): 2.9 min on 16 vCPUs (AMD EPYC).", "phono3py and FourPhonon, phonon Boltzmann transport with three-phonon scattering and randomly sampled four-phonon processes, after a fit of force constants to given forces (16 atoms, 441 three-phonon q-points): 4.0 min on 16 vCPUs (AMD EPYC).", "Together these used 9.5 vCPU-hours."]}}